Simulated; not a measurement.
{"formula": "La2IrAl8", "space_group": "P4/mmm", "property": "relaxed structure and formation energy", "method": {"name": "r²SCAN", "program": "dft", "known_error": "On alloys and other crystals with few anions or none in our tests, it missed measured formation enthalpies by 0.05 eV per atom and volumes by 1.5% on average. Its competing phases and elements may have used any of our builds. Put on one zero, their energies agreed within 0.13 meV per atom in nine of ten, but about one magnetic run in fifty ended in another state."}, "notes": ["A learned potential took the relaxation's first steps, and DFT finished it. No distortion of lower symmetry was looked for, except any that an order of spins or orbitals brings, so the crystal may be unstable against one.", "The values with spin–orbit coupling rest on a further run, with no atom moved. All the others leave it out.", "The hull is built from a list of measured and predicted phases of these elements, in the same method. Most of those were relaxed by a learned potential and then loosely by DFT, which in a few left the potential's cell as it was.", "In our tests the cohesive energies of 22 transition metals missed by 0.4 eV per atom on average, and a compound carries its elements' errors in proportion.", "The states at the Fermi level are averaged over about 0.1 eV.", "A label such as Al1 counts that element's sites, in the structure's order.", "The formation energy is relative to double hcp La, fcc Ir and fcc Al.", "Our list of phases has no other structure of this formula, so none was compared."], "structure": {"cell": {"a": 4.386, "c": 11.588}, "sites": [["La", "2g", 0, 0, 0.3053], ["Ir", "1a", 0, 0, 0], ["Al", "2e", 0, 0.5, 0.5], ["Al", "2h", 0.5, 0.5, 0.2987], ["Al", "4i", 0, 0.5, 0.1145]], "relaxed_in": "r²SCAN", "before_relaxation": {"source": "a guess, made by putting other elements into another crystal's structure, and relaxing or resizing it with learned potentials", "space_group": "P4/mmm", "cell": {"a": 4.391, "c": 11.634}, "sites": [["La", "2g", 0, 0, 0.3069], ["Ir", "1a", 0, 0, 0], ["Al", "2e", 0, 0.5, 0.5], ["Al", "2h", 0.5, 0.5, 0.2978], ["Al", "4i", 0, 0.5, 0.1149]]}}, "values": {"formation_energy_eV_per_atom": -0.502, "energy_above_hull_meV_per_atom": 115, "cohesive_energy_eV_per_atom": 4.48, "band_gap_eV": 0.0, "states_at_fermi_level_per_eV_per_atom": 0.3, "unenhanced_sommerfeld_coefficient_mJ_per_K2_per_mol_of_atoms": 0.7, "density_g_per_cm3": 5.11, "volume_Å3_per_atom": 20.26, "magnetic_order": "none", "formation_energy_with_spin_orbit_eV_per_atom": -0.5, "band_gap_with_spin_orbit_eV": 0.0, "states_at_fermi_level_with_spin_orbit_per_eV_per_atom": 0.3, "dimensions_of_bonding": 3, "is_polar": false, "nearest_neighbours_Å": {"Ir–Al": 2.56, "Al–Al": 2.65, "La–Al": 3.1}, "neighbours": {"La": "12 Al (4 at 3.10, 4 at 3.11 and 4 at 3.15 Å) and 1 Ir at 3.54 Å", "Ir": "8 Al at 2.56 Å and 2 La at 3.54 Å", "Al1": "8 Al (4 at 3.10 and 4 at 3.20 Å) and 4 La at 3.15 Å [cuboctahedron]", "Al2": "8 Al (4 at 3.06 and 4 at 3.20 Å) and 4 La at 3.10 Å [cuboctahedron]", "Al3": "2 Ir at 2.56 Å, 7 Al (1 at 2.65, 2 at 3.06 and 4 at 3.10 Å) and 2 La at 3.11 Å"}, "lowest_mixture_of_other_formulas": [{"formula": "LaAl3", "space_group": "P6_3/mmc", "share_of_atoms": 0.509, "formation_energy_eV_per_atom": -0.481, "structure_is_from": "the Materials Project"}, {"formula": "La2Ir3Al9", "space_group": "Cmcm", "share_of_atoms": 0.255, "formation_energy_eV_per_atom": -0.887, "structure_is_from": "the Materials Project"}, {"formula": "LaIr2Al10", "space_group": "Cmcm", "share_of_atoms": 0.236, "formation_energy_eV_per_atom": -0.619, "structure_is_by_analogy": true}], "energy_above_that_mixture_meV_per_atom": 115}, "notes_on_the_results": {"notes": ["The relaxed crystal is itself among the listed phases, one built by analogy with a form of La₂IrIn₈.", "No lower state came from starting with parallel or opposed spins."]}, "run_times": {"relaxation_and_ground_state": ["The learned potential PET-MAD, first guess at the structure, which DFT may not use (11 atoms): 14 s on 4 vCPUs (AMD EPYC).", "r²SCAN single point, 6 runs (11 atoms): from 8 s (144 k-points, light settings) to 18 s (144 k-points, spin-polarised, light settings) on 4 vCPUs (Intel Xeon), summing to 82 s.", "r²SCAN single point, 3 runs (22 atoms, 72 k-points, spin-polarised, light settings): 11 to 17 s each on 16 vCPUs (Intel Xeon), summing to 42 s.", "r²SCAN relaxation, 2 runs (11 atoms): 6 s (384 k-points, 4 steps) and 8 s (196 k-points, 5 steps) on 16 vCPUs (Intel Xeon).", "r²SCAN single point with band energies (11 atoms, 196 k-points, bands at 121 k-points): 9 s on 16 vCPUs (Intel Xeon).", "r²SCAN single point with density of states (11 atoms, 147 k-points, 1,176-point k-mesh for the density of states): 9 s on 16 vCPUs (Intel Xeon).", "r²SCAN+SOC single point with density of states (11 atoms, 147 k-points, 1,176-point k-mesh for the density of states): 32 s on 16 vCPUs (Intel Xeon).", "Together these used 35 vCPU-minutes."]}}